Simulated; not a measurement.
{"series": "Ions by the loss of X from SiHCl2X, in the gas", "what_changes": "the ligand X", "about": "These values are gathered from the members' own records, and the series may have further members that aren't given here. A pair of members is compared in the methods that have both. The methods disagree on it if two put it in opposite orders, each by more than any stated margin, and it's otherwise too close to tell if one is within that margin. Signs are counted likewise. A percentage is null where the mean size is within the margin. Agreement between methods doesn't show that they're right.", "quantities": [{"quantity": "the threshold at 0 K of dissociative attachment, with the electron on what is lost, in eV", "methods_and_checks": ["A threshold is the least energy that an electron has to bring for the parts at rest, with no barrier or resonance calculated, and a negative one means that the step gives out energy. Single points in PySCF, in a triple-zeta basis with diffuse functions (quadruple zeta for CCSD(T)), on ωB97X-D3(BJ) structures, with a shared spin–orbit shift and, unless the value is vertical, zero-point energy. A member may never have been made. Each ion has the lowest form that any start reached. Other isomers weren't searched for, and may lie lower. Thresholds of attachment aren't checked against measurements."], "members": [{"member": "e⁻ + SiHMeCl2 → SiHCl2 + CH3⁻ (X = Me)", "ωB97M-V": 3.96, "PBE0-D3(BJ)": 3.89, "r²SCAN-D4": 3.76, "B2GP-PLYP-D3(BJ)": 3.92, "CCSD(T)": 3.91}, {"member": "e⁻ + SiHFCl2 → SiHCl2 + F⁻ (X = F)", "ωB97M-V": 3.33, "PBE0-D3(BJ)": 3.15, "r²SCAN-D4": 3.19, "B2GP-PLYP-D3(BJ)": 3.23, "CCSD(T)": 3.35}, {"member": "e⁻ + SiHCl2Br → SiHCl2 + Br⁻ (X = Br)", "ωB97M-V": 0.73, "PBE0-D3(BJ)": 0.63, "r²SCAN-D4": 0.56, "B2GP-PLYP-D3(BJ)": 0.69, "CCSD(T)": 0.7}, {"member": "e⁻ + SiHCl2I → SiHCl2 + I⁻ (X = I)", "ωB97M-V": 0.19, "PBE0-D3(BJ)": 0.14, "r²SCAN-D4": 0.03, "B2GP-PLYP-D3(BJ)": 0.21, "CCSD(T)": 0.17}], "agreement": {"margin": 0.05, "all methods": {"on_each_member's_sign": {"agree": 3, "disagree": 0, "too_close_to_tell": 1}, "on_each_pair's_order": {"agree": 6, "disagree": 0}}, "PBE0-D3(BJ) against ωB97M-V": {"on_each_member's_sign": {"agree": 4, "disagree": 0}, "on_each_pair's_order": {"agree": 6, "disagree": 0}, "mean_difference": -0.1, "mean_absolute_difference_as_percent_of_the_mean_size": 4.9, "mean_absolute_difference_in_changes_between_members_as_percent_of_their_mean_size": 3.0}, "r²SCAN-D4 against ωB97M-V": {"on_each_member's_sign": {"agree": 3, "disagree": 0, "too_close_to_tell": 1}, "on_each_pair's_order": {"agree": 6, "disagree": 0}, "mean_difference": -0.168, "mean_absolute_difference_as_percent_of_the_mean_size": 8.2, "mean_absolute_difference_in_changes_between_members_as_percent_of_their_mean_size": 1.4}, "B2GP-PLYP-D3(BJ) against ωB97M-V": {"on_each_member's_sign": {"agree": 4, "disagree": 0}, "on_each_pair's_order": {"agree": 6, "disagree": 0}, "mean_difference": -0.04, "mean_absolute_difference_as_percent_of_the_mean_size": 2.4, "mean_absolute_difference_in_changes_between_members_as_percent_of_their_mean_size": 2.6}, "CCSD(T) against ωB97M-V": {"on_each_member's_sign": {"agree": 4, "disagree": 0}, "on_each_pair's_order": {"agree": 6, "disagree": 0}, "mean_difference": -0.02, "mean_absolute_difference_as_percent_of_the_mean_size": 1.5, "mean_absolute_difference_in_changes_between_members_as_percent_of_their_mean_size": 1.6}}}, {"quantity": "the threshold at 0 K of dissociative ionisation, in eV", "methods_and_checks": ["A threshold is the least energy that an electron has to bring for the parts at rest, with no barrier or resonance calculated, and a negative one means that the step gives out energy. Single points in PySCF, in a triple-zeta basis with diffuse functions (quadruple zeta for CCSD(T)), on ωB97X-D3(BJ) structures, with a shared spin–orbit shift and, unless the value is vertical, zero-point energy. A member may never have been made. Each ion has the lowest form that any start reached. Other isomers weren't searched for, and may lie lower. The check that follows covers only the members that are marked as within it. On 16 measured thresholds of dissociative ionisation (of halomethanes, three hydrides and three carbonyls), ωB97M-V is off by a mean of 0.25 eV (2.1%), which passes the limit of 3% that was set beforehand, as do its trends."], "members": [{"member": "e⁻ + SiHMeCl2 → SiHCl2⁺ + CH3 + 2 e⁻ (X = Me)", "ωB97M-V": 11.7, "PBE0-D3(BJ)": 11.71, "r²SCAN-D4": 11.56, "B2GP-PLYP-D3(BJ)": 11.64, "CCSD(T)": 11.74}, {"member": "e⁻ + SiHFCl2 → SiHCl2⁺ + F + 2 e⁻ (X = F)", "ωB97M-V": 14.35, "PBE0-D3(BJ)": 14.26, "r²SCAN-D4": 14.4, "B2GP-PLYP-D3(BJ)": 14.34, "CCSD(T)": 14.47}, {"member": "e⁻ + SiHCl2Br → SiHCl2⁺ + Br + 2 e⁻ (X = Br)", "ωB97M-V": 11.64, "PBE0-D3(BJ)": 11.79, "r²SCAN-D4": 11.82, "B2GP-PLYP-D3(BJ)": 11.68, "CCSD(T)": 11.73}, {"member": "e⁻ + SiHCl2I → SiHCl2⁺ + I + 2 e⁻ (X = I)", "ωB97M-V": 10.8, "PBE0-D3(BJ)": 11.0, "r²SCAN-D4": 10.96, "B2GP-PLYP-D3(BJ)": 10.88, "CCSD(T)": 10.88}], "agreement": {"margin": 0.05, "all methods": {"on_each_member's_sign": {"agree": 4, "disagree": 0}, "on_each_pair's_order": {"agree": 5, "disagree": 1}}, "PBE0-D3(BJ) against ωB97M-V": {"on_each_member's_sign": {"agree": 4, "disagree": 0}, "on_each_pair's_order": {"agree": 5, "disagree": 1}, "mean_difference": 0.0675, "mean_absolute_difference_as_percent_of_the_mean_size": 0.9, "mean_absolute_difference_in_changes_between_members_as_percent_of_their_mean_size": 9.4}, "r²SCAN-D4 against ωB97M-V": {"on_each_member's_sign": {"agree": 4, "disagree": 0}, "on_each_pair's_order": {"agree": 5, "disagree": 1}, "mean_difference": 0.0625, "mean_absolute_difference_as_percent_of_the_mean_size": 1.1, "mean_absolute_difference_in_changes_between_members_as_percent_of_their_mean_size": 10.0}, "B2GP-PLYP-D3(BJ) against ωB97M-V": {"on_each_member's_sign": {"agree": 4, "disagree": 0}, "on_each_pair's_order": {"agree": 5, "disagree": 0, "too_close_to_tell": 1}, "mean_difference": 0.0125, "mean_absolute_difference_as_percent_of_the_mean_size": 0.4, "mean_absolute_difference_in_changes_between_members_as_percent_of_their_mean_size": 4.4}, "CCSD(T) against ωB97M-V": {"on_each_member's_sign": {"agree": 4, "disagree": 0}, "on_each_pair's_order": {"agree": 5, "disagree": 0, "too_close_to_tell": 1}, "mean_difference": 0.0825, "mean_absolute_difference_as_percent_of_the_mean_size": 0.7, "mean_absolute_difference_in_changes_between_members_as_percent_of_their_mean_size": 2.3}}}, {"quantity": "the threshold at 0 K of dissociative attachment, with the electron on what remains, in eV", "methods_and_checks": ["A threshold is the least energy that an electron has to bring for the parts at rest, with no barrier or resonance calculated, and a negative one means that the step gives out energy. Single points in PySCF, in a triple-zeta basis with diffuse functions (quadruple zeta for CCSD(T)), on ωB97X-D3(BJ) structures, with a shared spin–orbit shift and, unless the value is vertical, zero-point energy. A member may never have been made. Each ion has the lowest form that any start reached. Other isomers weren't searched for, and may lie lower. Thresholds of attachment aren't checked against measurements."], "members": [{"member": "e⁻ + SiHMeCl2 → SiHCl2⁻ + CH3 (X = Me)", "ωB97M-V": 1.59, "PBE0-D3(BJ)": 1.59, "r²SCAN-D4": 1.5, "B2GP-PLYP-D3(BJ)": 1.62, "CCSD(T)": 1.62}, {"member": "e⁻ + SiHFCl2 → SiHCl2⁻ + F (X = F)", "ωB97M-V": 4.24, "PBE0-D3(BJ)": 4.15, "r²SCAN-D4": 4.34, "B2GP-PLYP-D3(BJ)": 4.33, "CCSD(T)": 4.35}, {"member": "e⁻ + SiHCl2Br → SiHCl2⁻ + Br (X = Br)", "ωB97M-V": 1.53, "PBE0-D3(BJ)": 1.67, "r²SCAN-D4": 1.75, "B2GP-PLYP-D3(BJ)": 1.67, "CCSD(T)": 1.62}, {"member": "e⁻ + SiHCl2I → SiHCl2⁻ + I (X = I)", "ωB97M-V": 0.69, "PBE0-D3(BJ)": 0.89, "r²SCAN-D4": 0.9, "B2GP-PLYP-D3(BJ)": 0.87, "CCSD(T)": 0.77}], "agreement": {"margin": 0.05, "all methods": {"on_each_member's_sign": {"agree": 4, "disagree": 0}, "on_each_pair's_order": {"agree": 5, "disagree": 1}}, "PBE0-D3(BJ) against ωB97M-V": {"on_each_member's_sign": {"agree": 4, "disagree": 0}, "on_each_pair's_order": {"agree": 5, "disagree": 1}, "mean_difference": 0.0625, "mean_absolute_difference_as_percent_of_the_mean_size": 5.3, "mean_absolute_difference_in_changes_between_members_as_percent_of_their_mean_size": 9.4}, "r²SCAN-D4 against ωB97M-V": {"on_each_member's_sign": {"agree": 4, "disagree": 0}, "on_each_pair's_order": {"agree": 5, "disagree": 1}, "mean_difference": 0.11, "mean_absolute_difference_as_percent_of_the_mean_size": 7.7, "mean_absolute_difference_in_changes_between_members_as_percent_of_their_mean_size": 9.7}, "B2GP-PLYP-D3(BJ) against ωB97M-V": {"on_each_member's_sign": {"agree": 4, "disagree": 0}, "on_each_pair's_order": {"agree": 5, "disagree": 0, "too_close_to_tell": 1}, "mean_difference": 0.11, "mean_absolute_difference_as_percent_of_the_mean_size": 5.5, "mean_absolute_difference_in_changes_between_members_as_percent_of_their_mean_size": 4.7}, "CCSD(T) against ωB97M-V": {"on_each_member's_sign": {"agree": 4, "disagree": 0}, "on_each_pair's_order": {"agree": 5, "disagree": 0, "too_close_to_tell": 1}, "mean_difference": 0.0775, "mean_absolute_difference_as_percent_of_the_mean_size": 3.9, "mean_absolute_difference_in_changes_between_members_as_percent_of_their_mean_size": 2.3}}}]}